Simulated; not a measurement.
{"formula": "Tl2ThSe3", "space_group": "C2/m", "property": "Bader charges", "method": {"name": "r²SCAN+rVV10, with Bader's analysis of the density", "program": "our DFT code", "known_error": "In our tests on over 100 crystals, our DFT code's and VASP's mean charges of an element differed by 0.01 e in the median, and by about 0.3 e at most, in perchlorates, where our DFT code's match a calculation with all the electrons."}, "notes": ["Sites are numbered by element in the order of the structure's list, and are given only where an element's atoms differ by 0.05 e or more.", "A Bader charge is not an oxidation state: in a salt it's usually smaller, and in an alloy it also counts how the atoms share the space.", "Our own script averages the atoms' charges, and gives any maximum of the density on a bond between two like atoms of a non-metal or metalloid to those atoms.", "The values leave out spin–orbit coupling.", "The remaining notes are on the crystal's structure and ground state.", "The gap in r²SCAN+rVV10 is typically 20 to 30% too narrow, by our tests.", "With spin–orbit coupling a gap in r²SCAN+rVV10 is usually too narrow, so it needn't be nearer the real one than the gap without."], "structure": {"cell": {"a": 7.654, "b": 13.019, "c": 7.952, "beta": 107.73}, "sites": [["Tl", "2a", 0, 0, 0], ["Tl", "2d", 0, 0.5, 0.5], ["Tl", "4g", 0, 0.3472, 0], ["Th", "4h", 0, 0.1687, 0.5], ["Se", "4i", 0.2025, 0, 0.7075], ["Se", "8j", 0.2397, 0.185, 0.2758]], "relaxed_in": "r²SCAN+rVV10", "starting_structure": "a calculated one from the Alexandria database"}, "values": {"mean_charges_e": {"Tl": 0.55, "Th": 2.22, "Se": -1.1}, "charges_of_unlike_sites_e": {"Tl1": 0.57, "Tl2": 0.5, "Tl3": 0.57}, "mean_basin_volumes_Å3": {"Tl": 31.5, "Th": 22.5, "Se": 34.4}}, "ground_state": {"method": "r²SCAN+rVV10", "program": "our DFT code", "energy_above_hull_meV_per_atom": 0, "magnetic_order": "none"}, "run_times": {"this_property": ["Our DFT code, r²SCAN+rVV10 single point with Bader charges (12 atoms, 96 k-points): 21 s on 16 vCPUs (Intel Xeon)."]}}